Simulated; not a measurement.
{"defect": "N in place of O", "place": "1.4 Å from the electrode's outer plane at interface 1", "stack": "amorphous Al₂O₃ between Ru(0001) electrodes", "series": ["N in place of O, in a stack of amorphous Al₂O₃ between Ru(0001) electrodes, by its depth", "Impurities in place of O at interface 1, in a stack of amorphous Al₂O₃ between Ru(0001) electrodes, by the element", "N in place of O at the interface, for amorphous Al₂O₃ between electrodes, by the electrode"], "model": "The clean cell has 215 atoms and an area of 95 Å², with sides of 9.8 and 9.8 Å. It repeats the electrode and the oxide with no vacuum, so it's a shorted capacitor with two interfaces, whose outer planes of metal are 18.9 Å apart. The electrode is 5 atomic planes of hcp Ru(0001). It has r²SCAN's lattice. The oxide has its exact formula, with no further oxygen for the electrode. So thin a glass lies partly in layers along the electrodes. The learned potential PET-MAD melted the oxide and cooled it over 19 ps to its bulk's density, with springs that kept the electrode whole and the layers from mixing. r²SCAN took the lowest of 3 such stacks, tried 14 local disturbances on it (none of the last round lowered it by over 0.06 eV), and relaxed its atoms and period. It is one model, and a real interface has many structures. A barrier comes from a straight line through the oxide's inner potentials, extended towards the metal, though in a glass they can bend. ", "method": "Plane-wave PAW DFT, with waves that fade out about a cutoff of 510 eV and end at 561, a shifted 2×2×1 k-mesh and 0.2 eV of Gaussian smearing, extrapolated to none. The meta-GGA r²SCAN relaxed all the atoms. The screened hybrid HSE06, the meta-GGA LAK and the GGA PBEsol are single points on its structures. Each functional's last run had a search for lower electronic states, and a free spin unless a note says otherwise. A hybrid gives the oxide the widest gap of these, and is the least suited to the metal. The learned potential PET-MAD relaxed 25 starts at this site. r²SCAN relaxed 3 of the resulting forms. Before r²SCAN's lowest form was chosen, another learned potential relaxed 64 distortions of the best so far, and r²SCAN relaxed 1 of the new forms that it gave. The lattice is the clean stack's. Every formation energy includes r²SCAN's step to a 4×4×1 mesh, which is −0.09 eV. The oxide's band edges are its bulk's in the same functional, lined up by the potential at its inner atoms. A glass's lie in the tails of its bands. The cell is neutral, so any charge on the defect comes from the electrodes, whose Fermi level sets it. Every value is for this cell's 10.5 × 10¹³ defects per cm², with no correction to a lone defect. Inside the oxide that density favours smaller charges, lowers a positive defect's levels and raises a negative one's. No value has vibrations or temperature.", "known_errors": "Against 10 measured barriers for electrons, in stacks with stoichiometric interfaces, HSE06 was 1.34 eV off on average (42% of their size), mostly too low. That failed our check, as it did no better between like cases than predicting no change. Against 8 measured barriers for electrons, in stacks with oxidised interfaces, HSE06 was 0.80 eV off on average (25% of their size), mostly too low. That failed our check, as it did no better between like cases than predicting no change. A defect's shift of the barrier had the measured sign in 9 of 9 cases in HSE06, as a median over sites, though 7 of those medians were under 0.1 eV. No formation energy or size of a shift was checked. Where this model's barriers differ from a real gate's, a defect inside the oxide can take another charge there, and its energy differs by about its charge times that. In r²SCAN, doubling the cell's area (at one k-point) lowered the formation energies of charged defects inside the oxide by 0.07 to 0.21 eV in HfO₂ (four cases, averaging 3.5% of their mean size) and by 0.4 to 0.5 eV in SiO₂ (three, 23%). It moved two in amorphous Al₂O₃ by −0.1 and +0.7 eV, the second of which had rebuilt the small cell's glass, and two at an interface by up to 0.06 eV. A harder search, from other random starts, agreed within 0.02 eV in 22 of 23 sampled cases, and lowered one O vacancy in a glass by 1.4 eV (23%). Both used only PET-MAD. Further starts from another learned potential lowered 5 of 50 cases by over 0.1 eV, by a median of 0.4 eV (19%) and up to 4.8, and the method says whether this case had those. No search annealed, so a lower form can still be missed, above all in a glass.", "notes": ["With a free spin HSE06 makes a false magnet of this electrode (0.30 μB on its average atom), so its values here have no spin.", "In LAK the spins of far atoms differ from the clean stack's, which adds noise to that energy."], "conventions": "A formation energy exchanges atoms with N₂ molecules and O₂ molecules. Edges and peaks count from the Fermi level, and the near atoms' places from the defect, with z rising through the oxide from interface 1 to 2. The barrier runs from the Fermi level to the oxide's conduction edge. The bands' shift fades towards a far electrode because the two are shorted. The barrier's shift follows that of the bands back to the nearer interface, and a positive one raises the electrode's effective work function. A peak is one in the density of Kohn–Sham states on the oxide's atoms near the defect, between −5 and +2.8 eV, and isn't a charge transition level. An orbital of both spins that lay wholly on those atoms would count as two states.", "the_site_in_the_clean_stack_in_r²SCAN": [{"atom": "O103", "bonds_angstrom": ["Al 1.74", "Al 1.79", "Ru 2.11"], "bader_charge": -1.57}], "agreement_of_the_functionals": {"formation_energy": "the same sign in all, with a spread of 0.57 eV, or 24% of its mean size", "shift_of_the_barrier": "the same sign in all, with a spread of 0.01 eV, or 5% of its mean size"}, "relaxed_structure": {"r²SCAN": {"bonds_angstrom": {"N216": {"Ru73": 2.01, "Al209": 2.02, "Ru61": 2.07}}, "new_bonds_between_host_atoms_angstrom": {"Ru64–O201": 2.54}, "broken_bonds_angstrom": {"Al115–O173": 2.95}, "largest_move_of_a_host_atom_angstrom": {"within 5 Å": 0.77, "beyond": 0.3}, "near_atoms_angstrom": {"N216": [0.0, 0.0, 0.0], "Ru72": [1.02, 1.13, -1.28], "Ru73": [0.29, -1.53, -1.27], "Al209": [-0.01, -0.28, 2.0], "Ru61": [-1.64, 0.43, -1.2], "O149": [-1.07, -1.77, 1.74], "Al137": [1.81, 1.85, 0.95], "O173": [1.35, 0.92, 2.38], "O135": [-1.51, 0.55, 2.49], "O132": [-2.96, -0.7, 0.16], "O201": [-1.65, 2.82, 0.42], "Ru69": [2.91, -0.87, -1.36], "Al160": [-2.61, -0.74, 1.92], "Al153": [-0.44, -3.24, 1.03], "Ru59": [-0.16, 0.02, -3.47], "Ru75": [-0.92, 3.08, -1.4], "Ru62": [-2.46, -2.16, -1.33]}}}, "other_minima_without_the_electronic_search": {"r²SCAN": [{"eV_higher": 0.24, "bonded_to": "three Ru and two Al"}, {"eV_higher": 0.96, "bonded_to": "three Ru and two Al"}]}, "electrons": {"HSE06": {"those_edges_as_the_layer_of_defects_shifts_them_eV": {"valence": -3.03, "conduction": 2.4}, "peaks_that_it_adds_in_that_gap": "none found", "bader_electrons_gained_by_the_electrode": 0.25, "bader_charges": {"N216": -1.26, "Ru72": -0.33, "Ru73": 0.11, "Al209": 2.56, "Ru61": 0.4}, "their_changes_from_the_clean_stack": {"Ru72": -0.48, "Ru73": 0.16, "Al209": -0.01, "Ru61": 0.19}, "shift_of_the_oxide's_bands_eV_by_distance_from_that_interface": {"4 Å": -0.02, "7 Å": -0.11, "10 Å": -0.12, "12 Å": -0.03, "15 Å": 0.0}}, "LAK": {"those_edges_as_the_layer_of_defects_shifts_them_eV": {"valence": -2.45, "conduction": 2.03}, "peaks_that_it_adds_in_that_gap": "none found", "bader_electrons_gained_by_the_electrode": 0.22, "bader_charges": {"N216": -1.32, "Ru72": -0.35, "Ru73": 0.14, "Al209": 2.58, "Ru61": 0.39}, "their_changes_from_the_clean_stack": {"Ru72": -0.51, "Ru73": 0.18, "Al209": -0.01, "Ru61": 0.2}, "spin_on_the_near_atoms_muB": 0.0, "shift_of_the_oxide's_bands_eV_by_distance_from_that_interface": {"4 Å": -0.02, "7 Å": -0.11, "10 Å": -0.12, "12 Å": -0.03, "15 Å": 0.0}}, "r²SCAN": {"those_edges_as_the_layer_of_defects_shifts_them_eV": {"valence": -2.34, "conduction": 2.03}, "peaks_that_it_adds_in_that_gap": "none found", "bader_electrons_gained_by_the_electrode": 0.25, "bader_charges": {"N216": -1.27, "Ru72": -0.34, "Ru73": 0.12, "Al209": 2.58, "Ru61": 0.4}, "their_changes_from_the_clean_stack": {"Ru72": -0.49, "Ru73": 0.16, "Al209": -0.01, "Ru61": 0.2}, "spin_on_the_near_atoms_muB": 0.0, "shift_of_the_oxide's_bands_eV_by_distance_from_that_interface": {"4 Å": -0.03, "7 Å": -0.11, "10 Å": -0.12, "12 Å": -0.03, "15 Å": 0.0}}, "PBEsol": {"those_edges_as_the_layer_of_defects_shifts_them_eV": {"valence": -2.02, "conduction": 1.6}, "peaks_that_it_adds_in_that_gap": "none found", "bader_electrons_gained_by_the_electrode": 0.22, "bader_charges": {"N216": -1.21, "Ru72": -0.31, "Ru73": 0.11, "Al209": 2.52, "Ru61": 0.38}, "their_changes_from_the_clean_stack": {"Ru72": -0.45, "Ru73": 0.15, "Al209": -0.02, "Ru61": 0.19}, "spin_on_the_near_atoms_muB": 0.0, "shift_of_the_oxide's_bands_eV_by_distance_from_that_interface": {"4 Å": -0.03, "7 Å": -0.11, "10 Å": -0.11, "12 Å": -0.03, "15 Å": 0.0}}}, "run_times": ["search of the defect's forms with the learned potential PET-MAD (215 atoms): 435 s on 16 vCPUs (AMD EPYC).", "relaxation with r²SCAN, 6 runs (215 atoms): 51 to 414 s each on 16 vCPUs (AMD EPYC, Intel Xeon).", "single point with r²SCAN, 4 runs (215 atoms): 232 to 1,070 s each on 16 vCPUs (AMD EPYC).", "relaxations with a learned potential, and not DFT (215 atoms): 20 s on one shared H100.", "single point with HSE06, 2 runs (215 atoms): 47 to 897 s each on one H200.", "single point with HSE06 (215 atoms): 46 s on one H100.", "single point with LAK, 2 runs (215 atoms): 1,353 to 2,131 s each on 16 vCPUs (AMD EPYC).", "single point with PBEsol, 2 runs (215 atoms): 260 to 587 s each on 16 vCPUs (AMD EPYC)."]}